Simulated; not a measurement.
{"formula": "Ta6FeAl", "space_group": "Pm-3", "property": "plasma frequency and Fermi velocity", "method": {"name": "r²SCAN", "program": "The DFT code and BoltzTraP2 26.3.1", "known_error": "In our tests on 28 metals, its plasma frequencies missed the measured ones by 13% in the median and were mostly too high, most of all in the magnets Fe and FeSn, at 1.7 and 2.6 times the measured."}, "notes": ["BoltzTraP2 interpolated the bands from 2128 irreducible k-points. The sums over the Fermi surface are at 300 K, without spin–orbit coupling. The plasma frequency is Drude's, unscreened. All electrons are taken to have one mean free path λ, which isn't calculated. Correlations that make electrons heavier are left out.", "These are the figures of the magnetic order that is given, and can change much with that order.", "The remaining notes are on the crystal's structure and ground state.", "r²SCAN puts the magnetic metals Cr, Fe and Co too low in energy beside many of their compounds, so one that has been made can seem unstable, most of all where that element is among its competing phases.", "r²SCAN can give a metal moments that are too large, or that the real one lacks, and can choose the wrong order."], "values": {"plasma_frequency_eV": 3.12, "rms_fermi_velocity_1e5_m_per_s": 2.9, "resistivity_times_mean_free_path_1e-16_ohm_m2": 15.7}, "structure": {"cell": {"a": 5.13}, "sites": [["Ta", "6f", 0.2463, 0, 0.5], ["Fe", "1a", 0, 0, 0], ["Al", "1b", 0.5, 0.5, 0.5]], "relaxed_in": "r²SCAN", "starting_structure": "a guess, made by putting other elements into a known structure and scaling its cell"}, "ground_state": {"method": "r²SCAN", "program": "dft", "energy_above_hull_meV_per_atom": 66, "magnetic_order": "antiferromagnetic"}, "notes_on_the_results": {"notes": ["On their own k-mesh, these sums have 0.75 states per eV and atom at the Fermi level."]}, "run_times": {"this_property": ["r²SCAN single point with band energies, 16 runs (16 atoms, 7×7×7 k-mesh, spin-polarised): from 14 s (bands at 24 k-points) to 84 s (bands at 320 k-points) on 16 vCPUs (AMD EPYC), summing to 14 min.", "BoltzTraP2, band interpolation and Boltzmann transport, 6 runs (16 atoms, 20 bands): from 5 s (45 irreducible k-points) to 53 s (2,128 irreducible k-points) on 4 vCPUs (Intel Xeon), summing to 91 s.", "Together these used 3.9 vCPU-hours."]}}